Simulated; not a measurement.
{"formula": "Cu2MgSiS4", "space_group": "Pmn2_1", "property": "Seebeck coefficient against doping and temperature", "of": {"carriers": "holes"}, "method": {"name": "Boltzmann equation at a constant relaxation time, on r²SCAN's bands with spin–orbit coupling", "program": "The DFT code and BoltzTraP2 26.3.1", "known_error": "In our only tests with gaps over 1 eV in r²SCAN, on three oxides and TiCoSb, whose gaps reach 2.2 eV, it fell short of all 14 measured coefficients, typically by a third."}, "notes": ["BoltzTraP2 interpolated the bands from 128 k-points that symmetry leaves distinct, and misses further points near the edges by about 2 meV.", "Each mass is that of one parabolic band with as many holes and the same conductivity or Seebeck coefficient.", "The values without an axis are for grains of all orientations side by side.", "While one sign of carrier conducts, the coefficient depends on how the relaxation time changes with energy, and not on its length. The second set of values has scattering in proportion to the density of states, which in doped crystals missed measurements by more, nearly always falling short, and sometimes had the wrong sign.", "Doping only moves the Fermi level in the static crystal's bands, which is crude at 10²¹ per cm³. Phonon drag and polarons are left out, and whether the crystal can be so doped or so heated isn't calculated.", "The remaining notes are on the crystal's structure and ground state.", "r²SCAN puts Cu's and Ag's filled d levels too high, so such a compound's gap is typically 0.6 to 1.1 eV too narrow, and can close."], "caution": "Some of these results are doubtful; see the notes after them.", "values": {"net_doping_per_cm3": [1e+18, 1e+19, 1e+20, 1e+21], "seebeck_coefficient_microvolt_per_K": {"300 K": [560, 364, 185, 74], "600 K": [685, 487, 296, 138], "900 K": [755, 557, 361, 182]}, "seebeck_coefficient_with_scattering_by_density_of_states_microvolt_per_K": {"300 K": [482, 287, 110, 21], "600 K": [591, 393, 202, 55], "900 K": [660, 462, 267, 94]}, "seebeck_coefficient_by_axis_microvolt_per_K": {"a": {"300 K": [558, 362, 185, 74], "600 K": [682, 484, 293, 133], "900 K": [747, 549, 353, 172]}, "b": {"300 K": [541, 344, 159, 79], "600 K": [675, 477, 289, 169], "900 K": [780, 582, 389, 226]}, "c": {"300 K": [576, 380, 201, 75], "600 K": [698, 500, 308, 145], "900 K": [767, 569, 373, 192]}}, "conductivity_over_relaxation_time_1e18_per_ohm_m_s": {"300 K": [0.021, 0.21, 1.9, 14], "600 K": [0.016, 0.16, 1.5, 13], "900 K": [0.012, 0.12, 1.2, 11]}, "conductivity_over_relaxation_time_by_axis_1e18_per_ohm_m_s": {"a": {"300 K": [0.044, 0.43, 4.0, 29], "600 K": [0.033, 0.33, 3.1, 26], "900 K": [0.025, 0.25, 2.4, 21]}, "b": {"300 K": [0.0069, 0.068, 0.6, 2.9], "600 K": [0.0044, 0.044, 0.42, 3.2], "900 K": [0.0036, 0.036, 0.35, 3.2]}, "c": {"300 K": [0.012, 0.12, 1.2, 9.9], "600 K": [0.01, 0.1, 1.0, 8.8], "900 K": [0.0085, 0.085, 0.84, 7.6]}}, "fermi_level_below_the_valence_band_top_eV": {"300 K": [-0.1, -0.04, 0.03, 0.16], "600 K": [-0.28, -0.16, -0.03, 0.13], "900 K": [-0.48, -0.3, -0.12, 0.08]}, "conductivity_mass_in_electron_masses": {"300 K": [1.4, 1.4, 1.5, 2.0], "600 K": [1.8, 1.8, 1.8, 2.3], "900 K": [2.3, 2.3, 2.3, 2.7]}, "seebeck_mass_in_electron_masses": {"300 K": [1.7, 1.7, 1.8, 2.6], "600 K": [2.2, 2.2, 2.3, 2.7], "900 K": [2.5, 2.5, 2.6, 2.7]}, "highest_power_factor_over_relaxation_time_1e10_W_per_m_K2_s": {"300 K": 7.9, "600 K": 24, "900 K": 35}, "doping_at_that_power_factor_per_cm3": {"300 K": 5e+20, "600 K": 1e+21, "900 K": 1e+21}, "seebeck_coefficient_at_that_power_factor_microvolt_per_K": {"300 K": 100, "600 K": 138, "900 K": 182}, "gap_of_these_bands_eV": 2.21}, "structure": {"cell": {"a": 7.543, "b": 6.405, "c": 6.17}, "sites": [["Cu", "4b", 0.2479, 0.1767, 0], ["Mg", "2a", 0, 0.3438, 0.4894], ["Si", "2a", 0, 0.6782, 0.9919], ["S", "2a", 0, 0.3589, 0.8887], ["S", "2a", 0, 0.6953, 0.3389], ["S", "4b", 0.2284, 0.8381, 0.8691]], "relaxed_in": "r²SCAN", "starting_structure": "a measured one from the Crystallography Open Database"}, "ground_state": {"method": "r²SCAN", "program": "dft", "energy_above_hull_meV_per_atom": 2, "magnetic_order": "none"}, "notes_on_the_results": {"notes": ["The bands have a gap of 2.21 eV, against a gap of 2.22 eV without spin–orbit coupling.", "Within 0.3 eV of their top, the valence bands have maxima at Γ (one valley), at the zone-boundary point k = (0, 0.5, 0) (one valley, with one spin, 0.08 eV lower), at Γ (one valley, 0.14 eV lower), at Γ (one valley, 0.20 eV lower) and further off at other points. Here k is in the reciprocal axes of the conventional cell. Valleys with a barrier of under 15 meV between them count as one. Where the coupling parts the spins, a valley that is named for a point may lie beside it.", "The highest power factor is sought among the dopings of 10¹⁷ to 10²¹ per cm³ that give the coefficient the carriers' own sign, and leave the Fermi level within 0.5 eV of the gap. At 600 and 900 K it is still rising at one of those limits."]}, "run_times": {"this_property": ["r²SCAN+SOC single point with band energies, 3 runs (16 atoms, 36 k-points): from 1.9 min (bands at 36 k-points) to 4.6 min (bands at 98 k-points) on 16 vCPUs, summing to 8.5 min.", "BoltzTraP2, band interpolation and Boltzmann transport (16 atoms, 32 bands, 128 irreducible k-points): 7 s on 4 vCPUs (AMD EPYC).", "BoltzTraP2, band interpolation and search for valleys (16 atoms, 32 bands, 128 irreducible k-points): 3 s on 4 vCPUs (AMD EPYC).", "Together these used 2.3 vCPU-hours."]}}